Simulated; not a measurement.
{"formula": "ThAs", "space_group": "Fm-3m", "property": "surface energy and work function", "of": {"face": "(1 1 1)", "termination": "half a plane of Th, with As at 1.73 Å beneath it as cut"}, "method": {"name": "r²SCAN+rVV10 on a slab", "program": "dft", "known_error": "In our r²SCAN tests, work functions were 0.2 eV too low on average and up to 0.7 (37 faces of 16 crystals), and five elements' mean surface energies within 21% of measurement; compounds' are untested."}, "notes": ["The surface stress is rough: in our test on one face of a metal, it went from 0.8 to 1.9 N/m with the mesh and the thickness.", "The cut leaves half of one plane on each side, and a face that ends in a whole plane can have very different values.", "The cut breaks 19.3 Th–As (3.00 Å) bonds per nm², for the two new faces together.", "The slab is bare and stoichiometric. A learned potential (PET-OMat) chose its cut and starting positions, from which r²SCAN+rVV10 relaxed it. A reconstruction may have been missed, and no other thickness was tried.", "The values leave out spin–orbit coupling."], "structure": {"cell": {"a": 5.992}, "sites": [["Th", "4a", 0, 0, 0], ["As", "4b", 0.5, 0.5, 0.5]], "relaxed_in": "r²SCAN+rVV10", "starting_structure": "a measured one from the Crystallography Open Database", "slab": {"atoms": 16, "thickness_A": 13.8, "surface_cell": {"a": 4.24, "b": 7.34, "gamma": 90.0}}}, "values": {"surface_energy_J_per_m2": 2.07, "work_function_eV": 2.9, "tensile_surface_stress_averaged_over_directions_N_per_m": 0.3, "outer_atoms_move_out_from_slab_middle_A": {"Th": -0.38}}, "ground_state": {"method": "r²SCAN+rVV10", "program": "dft", "energy_above_hull_meV_per_atom": 0, "magnetic_order": "none"}, "notes_on_the_results": {"notes": ["Another cut of this face gives 2.2 J/m², as the mean of its two sides.", "Another cut of this face gives 1.92 J/m²."]}, "run_times": {"this_property": ["The learned potential PET-OMat, first guess at the structure, which DFT may not use (2 atoms): 7 s on 4 vCPUs (Intel Xeon).", "The learned potential PET-OMat, screening and relaxations of candidate slabs, 3 runs (at most 112 atoms): from 20 s (1 face) to 29 s (7 faces) on 16 vCPUs (AMD EPYC), summing to 69 s.", "r²SCAN+rVV10 relaxation in a fixed cell, 6 runs (cell with vacuum): from 10 s (8 atoms, 81 k-points, 4 steps) to 64 s (28 atoms, 35 k-points, 5 steps) on 16 vCPUs (AMD EPYC), summing to 2.6 min.", "r²SCAN+rVV10 single point, 7 runs: from 20 s (2 atoms, 3,211 k-points) to 83 s (4 atoms, 1,976 k-points) on 4 vCPUs (AMD EPYC), summing to 4.9 min.", "r²SCAN+rVV10 single point, 4 runs (cell with vacuum): from 20 s (14 atoms, 130 k-points) to 49 s (28 atoms, 70 k-points) on 16 vCPUs (AMD EPYC), summing to 2.4 min.", "Together these used 2.0 vCPU-hours.", "These runs were for 6 cuts of its faces together."]}}